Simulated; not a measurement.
{"formula": "GaCr3VTe8", "space_group": "R3m", "property": "orbital make-up of the electronic states", "method": {"name": "r²SCAN+rVV10, with Löwdin's projections of the states", "program": "our DFT code", "known_error": "In our tests on 61 crystals, our DFT code and VASP agreed within 0.05 eV on a centre and 1 point on a share nine times in ten, but another choice of orbitals often changes a share by 10 to 60% of itself, and typically moves a centre by 0.1 eV, or by 0.3 for an early metal's d and 0.7 for a metal's p."}, "notes": ["Our DFT code projects the states on free atoms' orbitals, made orthogonal by Löwdin's method, and our own script averages over energy, so counts and shares are approximate.", "A shell's centre is the mean energy of the middle 80% of its filled states, over all its element's atoms, and its marks are the means around their 10% and 90% points. Its count includes its share of the bonds, so a formally empty shell has one too.", "Energies are from the Fermi level, and states are counted down to −17 eV. A shell may have gaps between its marks, so its centre is a mean and needn't be a level. Weight in a distant band can pull a mark far out, and the centre too.", "Densities of states are of both spins, and are converged to about 5%, except beside narrow peaks and in dips. Those at the Fermi level are averaged over about 0.1 eV, so beside a steep edge they take in its tail.", "The rest of the states lies in shells that aren't named, such as most elements' outer s, or in no orbital, as between the atoms. Most metals' empty p shells aren't projected on, so their neighbours' counts and shares take in part of that weight.", "These states are calculated without spin–orbit coupling, which would split Te 5p.", "The remaining notes are on the crystal's structure and ground state.", "r²SCAN+rVV10 can give a metal moments that are too large, or that the real one lacks, and can choose the wrong order."], "caution": "The crystal's structure or ground state is in some doubt; see the notes after the results.", "values": {"filled_shells": {"Ga 4s": {"electrons_per_atom": 1.2, "centre_eV": -7.6, "lower_mark_eV": -12.4, "upper_mark_eV": -3.5}, "Ga 4p": {"electrons_per_atom": 1.9, "centre_eV": null, "lower_mark_eV": null, "upper_mark_eV": -1.6}, "Cr 3d": {"electrons_per_atom": 4.9, "centre_eV": -2.33, "lower_mark_eV": -4.3, "upper_mark_eV": -1.3}, "V 3d": {"electrons_per_atom": 3.8, "centre_eV": -1.65, "lower_mark_eV": -4.0, "upper_mark_eV": -0.3}, "Te 5s": {"electrons_per_atom": 1.8, "centre_eV": -11.36, "lower_mark_eV": -12.4, "upper_mark_eV": -8.3}, "Te 5p": {"electrons_per_atom": 4.4, "centre_eV": -2.94, "lower_mark_eV": -5.1, "upper_mark_eV": -1.2}}, "states_at_the_fermi_level_per_eV_per_atom": 0.15, "mean_states_per_eV_per_atom_in_ranges_from_the_fermi_level": {"−1.5 to 0 eV": 0.52, "−0.3 to 0 eV": 0.28, "0 to 0.3 eV": 0.39, "0 to 1.5 eV": 0.38}, "shares_at_the_fermi_level_percent": {"Te 5p": 45, "V 3d": 32, "Cr 3d": 16, "Te 5s": 2, "Ga 4s": 1, "Ga 4p": 1, "the rest": 4}, "states_at_the_fermi_level_per_eV_per_atom_of_its_element": {"Ga 4s": 0.024, "Ga 4p": 0.016, "Cr 3d": 0.099, "V 3d": 0.6, "Te 5s": 0.004, "Te 5p": 0.11}}, "structure": {"cell": {"a": 7.923, "c": 19.185}, "sites": [["Ga", "3a", 0, 0, 0], ["Cr", "9b", 0.1568, 0.8432, 0.4583], ["V", "3a", 0, 0, 0.6056], ["Te", "3a", 0, 0, 0.3743], ["Te", "3a", 0, 0, 0.8635], ["Te", "9b", 0.1505, 0.8495, 0.7075], ["Te", "9b", 0.1645, 0.8355, 0.2031]], "relaxed_in": "r²SCAN+rVV10", "starting_structure": "a calculated one, made by putting other elements into a structure from the Materials Project or the Crystallography Open Database and relaxing it with the learned potential PET-OMat"}, "ground_state": {"method": "r²SCAN+rVV10", "program": "our DFT code", "energy_above_hull_meV_per_atom": 20, "magnetic_order": "ferromagnetic"}, "notes_on_the_results": {"notes": ["Part of Ga 4p lies far down, among the s bands, which pull its lower mark down to −11.8 eV, and can pull its centre too, which comes out at −5.47 eV, so neither is given as a value.", "Within 1.5 eV of the Fermi level the density of states, per eV and atom and averaged over about 0.1 eV, is highest (1.30) at the lower end of that range. Within 1.5 eV of the Fermi level it is lowest (0.12) at −0.45 eV.", "The remaining notes are on the crystal's structure and ground state.", "The V ions lie on a symmetry axis and, by a rough count from the net moment, may have their d level partly filled, and no run started from a Jahn–Teller distortion that alternates from ion to ion. So r²SCAN+rVV10 could have missed a gap that needs such a distortion, or an order of the orbitals or charges.", "Spin–orbit coupling takes the ground state's density of states at the Fermi level from 0.15 to 0.26 per eV per atom."]}, "run_times": {"this_property": ["Our DFT code, r²SCAN+rVV10 single point with density of states (13 atoms, 6×6×6 k-mesh, 10×10×10 k-mesh for the density of states, spin-polarised): 3.1 min on 16 vCPUs (AMD EPYC)."]}}